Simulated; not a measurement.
{"formula": "Li4MnV3(PO4)4", "space_group": "Pm", "property": "Bader charges", "method": {"name": "r²SCAN+U (U = 1.7 eV on Mn and 1 eV on V), with Bader's analysis of the density", "program": "our DFT code", "known_error": "In our tests on over 100 crystals, our DFT code's and VASP's mean charges of an element differed by 0.01 e in the median, and by about 0.3 e at most, in perchlorates, where our DFT code's match a calculation with all the electrons."}, "notes": ["A Bader charge is not an oxidation state: in a salt it's usually smaller, and in an alloy it also counts how the atoms share the space.", "Our own script averages the atoms' charges, and gives any maximum of the density on a bond between two like atoms of a non-metal or metalloid to those atoms.", "The remaining notes are on the crystal's structure and ground state.", "In our tests on oxides, the gap in r²SCAN with a U missed measured ones by 0.5 eV on average, and was about as often too wide as too narrow.", "r²SCAN+U can choose the wrong magnetic order, or give one to a crystal that really has none."], "caution": "The crystal's structure or ground state is in some doubt; see the notes after the results.", "structure": {"cell": {"a": 4.706, "b": 6.037, "c": 10.368, "beta": 89.97}, "sites": [["Li", "2c", 0, 0.2487, 0], ["Li", "2c", 0.5006, 0.2518, 0.498], ["Mn", "1a", 0.9748, 0, 0.7221], ["V", "1a", 0.5232, 0, 0.2255], ["V", "1b", 0.0216, 0.5, 0.2733], ["V", "1b", 0.4799, 0.5, 0.7758], ["P", "1a", 0.0921, 0, 0.4079], ["P", "1a", 0.4116, 0, 0.9124], ["P", "1b", 0.5906, 0.5, 0.0907], ["P", "1b", 0.9117, 0.5, 0.5906], ["O", "1a", 0.2132, 0, 0.5458], ["O", "1a", 0.2892, 0, 0.0503], ["O", "1a", 0.7352, 0, 0.9074], ["O", "1a", 0.7684, 0, 0.4043], ["O", "1b", 0.2352, 0.5, 0.596], ["O", "1b", 0.2672, 0.5, 0.0958], ["O", "1b", 0.7111, 0.5, 0.9526], ["O", "1b", 0.7925, 0.5, 0.4524], ["O", "2c", 0.2285, 0.2035, 0.3386], ["O", "2c", 0.2772, 0.2033, 0.8427], ["O", "2c", 0.7281, 0.2971, 0.1606], ["O", "2c", 0.7741, 0.2978, 0.6607]], "relaxed_in": "r²SCAN+U (U = 1.7 eV on Mn and 1 eV on V)", "starting_structure": "a calculated one from the Materials Project"}, "values": {"mean_charges_e": {"Li": 0.91, "Mn": 1.6, "V": 1.58, "P": 3.86, "O": -1.59}, "mean_basin_volumes_Å3": {"Li": 3.1, "Mn": 10.3, "V": 10.8, "P": 2.8, "O": 14.3}}, "ground_state": {"method": "r²SCAN+U", "program": "our DFT code", "energy_above_hull_meV_per_atom": 10, "magnetic_order": "ferrimagnetic", "kind_of_order_is_decided_in_this_method": false}, "notes_on_the_results": {"notes": ["The remaining notes are on the crystal's structure and ground state.", "The magnetic order is undecided, since the lowest states are too close to rank with confidence."]}, "run_times": {"this_property": ["Our DFT code, r²SCAN+U single point with Bader charges (28 atoms, 120 k-points, spin-polarised): 62 s on 16 vCPUs (Intel Xeon)."]}}